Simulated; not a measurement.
{"formula": "K3Cd2SbO6", "space_group": "C2/m", "property": "relaxed structure and formation energy", "method": {"name": "r²SCAN", "program": "dft", "known_error": "On oxides and halides in our tests, it missed measured formation enthalpies by 0.07 eV per atom and volumes by 1% on average. Its competing phases and elements may have used any of our builds. Put on one zero, their energies agreed within 0.13 meV per atom in nine of ten, but about one magnetic run in fifty ended in another state."}, "notes": ["A learned potential took the relaxation's first steps, and DFT finished it. No distortion of lower symmetry was looked for, except any that an order of spins or orbitals brings, so the crystal may be unstable against one.", "The values with spin–orbit coupling rest on a further run, with no atom moved. All the others leave it out.", "The hull is built from a list of measured and predicted phases of these elements, in the same method. Most of those were relaxed by a learned potential and then loosely by DFT, which in a few left the potential's cell as it was.", "A label such as K1 counts that element's sites, in the structure's order.", "The formation energy is relative to bcc K, hcp Cd, rhombohedral Sb and O₂ molecules.", "Our list of phases has no other structure of this formula, so none was compared.", "The gap of an oxide of Zn, Cd, In or tetravalent Sn in r²SCAN is often half the real one."], "structure": {"cell": {"a": 5.797, "b": 10.029, "c": 6.353, "beta": 107.64}, "sites": [["K", "2a", 0, 0, 0], ["K", "4g", 0, 0.324, 0], ["Cd", "4h", 0, 0.1659, 0.5], ["Sb", "2d", 0, 0.5, 0.5], ["O", "4i", 0.2735, 0, 0.6895], ["O", "8j", 0.2084, 0.3542, 0.6859]], "relaxed_in": "r²SCAN", "before_relaxation": {"source": "a calculated one from the Alexandria database", "space_group": "C2/m", "cell": {"a": 5.894, "b": 10.201, "c": 6.438, "beta": 107.78}, "sites": [["K", "2a", 0, 0, 0], ["K", "4g", 0, 0.3258, 0], ["Cd", "4h", 0, 0.166, 0.5], ["Sb", "2d", 0, 0.5, 0.5], ["O", "4i", 0.2743, 0, 0.6894], ["O", "8j", 0.2084, 0.3546, 0.6869]]}}, "values": {"formation_energy_eV_per_atom": -1.616, "energy_above_hull_meV_per_atom": 0, "cohesive_energy_eV_per_atom": 3.64, "band_gap_eV": 2.36, "gap_is_direct": false, "least_direct_gap_eV": 2.53, "density_g_per_cm3": 5.28, "volume_Å3_per_atom": 14.67, "magnetic_order": "none", "formation_energy_with_spin_orbit_eV_per_atom": -1.612, "band_gap_with_spin_orbit_eV": 2.36, "least_direct_gap_with_spin_orbit_eV": 2.52, "dimensions_of_bonding": 3, "is_polar": false, "nearest_neighbours_Å": {"Sb–O": 2.03, "Cd–O": 2.35, "K–O": 2.63}, "neighbours": {"K1": "6 O (4 at 2.63 and 2 at 2.88 Å)", "K2": "6 O (2 at 2.64, 2 at 2.68 and 2 at 2.83 Å)", "Cd": "6 O (2 at 2.35 and 4 at 2.36 Å) [CdO₆ octahedron, angles 74 to 99°]", "Sb": "6 O at 2.03 Å [SbO₆ octahedron]", "O1": "1 Sb at 2.03 Å, 2 Cd at 2.36 Å and 3 K (2 at 2.68 and 1 at 2.88 Å)", "O2": "1 Sb at 2.03 Å, 2 Cd at 2.35 and 2.36 Å and 3 K (1 at 2.63, 1 at 2.64 and 1 at 2.83 Å)"}, "shortest_distances_of_other_pairs_Å": {"K–K": 3.25, "Cd–Cd": 3.33, "Cd–Sb": 3.34, "K–Cd": 3.55, "K–Sb": 3.59}, "lowest_mixture_of_other_formulas": [{"formula": "K3SbO4", "space_group": "P-1", "share_of_atoms": 0.667, "formation_energy_eV_per_atom": -1.741, "structure_is_by_analogy": true}, {"formula": "CdO", "space_group": "Fm-3m", "share_of_atoms": 0.333, "formation_energy_eV_per_atom": -1.257, "structure_is_from": "the Materials Project"}], "energy_above_that_mixture_meV_per_atom": -37}, "notes_on_the_results": {"notes": ["Through its 6 O, Cd shares edges with 3 Cd and 3 Sb. Through its 6 O, Sb shares edges with 6 Cd. That count leaves out K.", "The relaxed crystal is itself among the listed phases, one from Alexandria.", "No moments survive from a start with parallel spins.", "The band gap is indirect, from a point near k = (0.62, 0.05, −0.01) to Γ. The least direct gap lies at Γ. Here k is in the reciprocal axes of the conventional cell."]}, "run_times": {"relaxation_and_ground_state": ["The learned potential PET-MAD, first guess at the structure, which DFT may not use (12 atoms): 12 s on 4 vCPUs (AMD EPYC).", "r²SCAN single point, 3 runs (12 atoms): from 7 s (32 k-points) to 27 s (240 k-points) on 4 vCPUs, summing to 46 s.", "r²SCAN relaxation (12 atoms, 60 k-points, 4 steps): 14 s on 4 vCPUs (Intel Xeon Platinum 8124M).", "r²SCAN single point with band energies, 2 runs (12 atoms, 60 k-points): 14 s (bands at 50 k-points) and 30 s (bands at 119 k-points) on 4 vCPUs.", "r²SCAN+SOC single point with band energies (12 atoms, 32 k-points, bands at 14 k-points): 17 s on 4 vCPUs (Intel Xeon 6975P-C).", "Together these used 8.9 vCPU-minutes."]}}